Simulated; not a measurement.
{"pair": "Sc–Ag", "atomic_numbers": [21, 47], "series": ["Short-range repulsion between Sc and another atom", "Short-range repulsion between Ag and another atom"], "about": "The energy of two neutral atoms as they're pushed together, over that of the separate atoms in the same method. It sets how an ion scatters and slows in plasma etching, sputtering and implantation. Each value is that of the lowest electronic state found with the nuclei at rest. A real collision can be too fast to stay in that state, and can eject electrons, and in a solid the neighbours change the last few eV.", "method": "All-electron calculations in PySCF, spin-unrestricted, with scalar relativity (spin-free X2C), Gaussian nuclei, density fitting and no spin–orbit coupling. The basis is Dyall's uncontracted all-electron triple-zeta one, to which we added even-tempered diffuse functions, and d and f functions in its gaps. It has no counterpoise correction. Of the functionals, r²SCAN is the main one, and only ωB97M-V has a term for dispersion.", "search": "At each distance r²SCAN searched the spins and the numbers of filled σ, π, δ and φ orbitals, in the like double-zeta basis, with real orbitals and the symmetry C2v. It moved one electron at a time, tried the neighbouring distances' configurations and orbitals, and tried opposite spins on the two atoms. The other methods ranked up to twelve of its configurations within 2 eV of its lowest, in that basis. Its own lowest few and each of theirs were then run in the triple-zeta basis, where each method gives its lowest. They all start from r²SCAN's orbitals, so they can miss a state that it puts higher or lacks, as where Hartree–Fock would part the two spins further, or slide into another of the same symmetry. No solution's stability was tested, so one may be a saddle point, and too high. For each free atom, up to eight within 2 eV were run in every method. A d-block atom was also run from every high-spin filling of its s and d orbitals, and of their hybrids. Under about 100 eV, Hartree–Fock then made a like search of its own for the pair, and gives the lower of its two results. MP2 and CCSD(T) weren't run on that search's states.", "correlated_methods": "CCSD(T) is unrestricted MP2 in the triple-zeta basis, plus the difference between CCSD(T) and MP2 in the double-zeta one, without its highest empty orbitals. For the pair it's the lowest over the configurations that are lowest in r²SCAN, ωB97M-V or MP2. A run with an amplitude over 0.6 has broken down, and isn't counted, for the pair or for an atom. CCSD(T) also needs the same Hartree–Fock determinant in both bases. So under 100 eV it isn't given where a jump in the difference between their MP2 correlation energies suggests otherwise, as at about 0.2% of points. MP2 and CCSD(T) correlate the outer 30 of the 68 electrons, and are given only at distances where a gap still lies between those and the rest. In MP2 tests of four heavy pairs that freeze shallow shells, that raised the repulsion by up to 4% at 20 to 110 eV, and by up to 16% at a few eV.", "formulas": "ZBL, Kr–C and Molière aren't calculations of this pair. They're the general screened Coulomb formulas that simulators of sputtering and implantation use, with the last two on Firsov's screening length, as in SDTrimSP's manual (Mutzke et al., report IPP 2019-02).", "numerical_checks": "A sample of 89 pairs was searched again, about twice as widely. Atoms with open d shells are the hardest to search, and there is one such atom in 39 of those pairs, and two in 14. Of the sample's 1845 distances, the second search was over 0.05 eV lower at 5 (at worst by 0.08 eV, for Mg–La at 2.2 Å, or 4% of its energy of 2.11 eV), and the first at 4 (at worst by 0.12 eV, for Br–Zr at 2 Å, or 7.1% of its energy of -1.67 eV). At 24 test geometries of 12 pairs, a much finer grid, exact integrals on the same density, and dropping fewer nearly dependent functions each moved r²SCAN's repulsion by at most 0.004 eV, and at most 0.7%.", "lab_check": "This sort of pair hasn't been checked against measurements, which we have only for pairs of noble gases. Pairs of noble gases missed our check against 26 curves of 14 pairs, which were fitted to the scattering of fast beams between 1954 and 1974, and mostly come from one review (Leonas, Sov. Phys. Usp. 15, 266 (1973)). At the middles of those curves, from 0.4 to 78 eV, r²SCAN's closest approach is off by a mean 5.4% (the mark was 5%, the signed mean is +3.7% and the worst 13%), CCSD(T)'s by 5.4% and the ZBL formula's by 9.7%. In its changes between pairs, of a mean 0.61 Å, r²SCAN is off by 21% (the mark was a third), with the right sign in 219 of the 222 over 0.1 Å.", "free_atoms_in_r²SCAN": {"Sc": {"spin": 1, "highest_filled_level_eV": -3.69}, "Ag": {"spin": 1, "highest_filled_level_eV": -4.94}}, "energies_eV": [{"distance_Å": 0.25, "r²SCAN": 10173.5, "LDA": 10149.7, "PBE0": 10168.6, "ωB97M-V": 10174.3, "Hartree–Fock": 10185.2, "ZBL": 10244.7, "Kr–C": 10016.8, "Molière": 10039.3}, {"distance_Å": 0.3, "r²SCAN": 6727.5, "LDA": 6707.5, "PBE0": 6724.1, "ωB97M-V": 6728.4, "Hartree–Fock": 6741.0, "MP2": 6735.1, "CCSD(T)": 6736.4, "ZBL": 6636.7, "Kr–C": 6527.8, "Molière": 6779.9}, {"distance_Å": 0.35, "r²SCAN": 4518.6, "LDA": 4502.7, "PBE0": 4516.4, "ωB97M-V": 4519.7, "Hartree–Fock": 4529.6, "MP2": 4523.1, "CCSD(T)": 4524.8, "ZBL": 4488.1, "Kr–C": 4430.5, "Molière": 4791.4}, {"distance_Å": 0.4, "r²SCAN": 3163.5, "LDA": 3150.0, "PBE0": 3162.1, "ωB97M-V": 3164.8, "Hartree–Fock": 3174.3, "MP2": 3166.7, "CCSD(T)": 3168.7, "ZBL": 3138.7, "Kr–C": 3101.8, "Molière": 3495.9}, {"distance_Å": 0.45, "r²SCAN": 2285.3, "LDA": 2273.3, "PBE0": 2284.4, "ωB97M-V": 2287.0, "Hartree–Fock": 2294.5, "MP2": 2288.4, "CCSD(T)": 2290.1, "ZBL": 2255.1, "Kr–C": 2226.4, "Molière": 2609.9}, {"distance_Å": 0.5, "r²SCAN": 1693.1, "LDA": 1683.0, "PBE0": 1692.3, "ωB97M-V": 1694.8, "Hartree–Fock": 1700.5, "MP2": 1696.9, "CCSD(T)": 1697.9, "ZBL": 1656.4, "Kr–C": 1631.5, "Molière": 1981.8}, {"distance_Å": 0.6, "r²SCAN": 976.8, "LDA": 969.2, "PBE0": 976.3, "ωB97M-V": 978.2, "Hartree–Fock": 983.6, "MP2": 979.0, "CCSD(T)": 980.1, "ZBL": 941.1, "Kr–C": 920.9, "Molière": 1184.3}, {"distance_Å": 0.7, "r²SCAN": 554.4, "LDA": 548.8, "PBE0": 553.9, "ωB97M-V": 555.6, "Hartree–Fock": 558.8, "MP2": 555.2, "CCSD(T)": 556.1, "ZBL": 563.5, "Kr–C": 547.5, "Molière": 731.4}, {"distance_Å": 0.8, "r²SCAN": 323.6, "LDA": 319.5, "PBE0": 323.5, "ωB97M-V": 324.8, "Hartree–Fock": 327.7, "MP2": 324.1, "CCSD(T)": 325.1, "ZBL": 350.7, "Kr–C": 338.5, "Molière": 461.9}, {"distance_Å": 0.9, "r²SCAN": 197.1, "LDA": 194.0, "PBE0": 197.3, "ωB97M-V": 198.4, "Hartree–Fock": 201.3, "MP2": 197.5, "CCSD(T)": 198.6, "ZBL": 224.9, "Kr–C": 215.5, "Molière": 296.5}, {"distance_Å": 1.0, "r²SCAN": 124.3, "LDA": 121.7, "PBE0": 124.6, "ωB97M-V": 125.6, "Hartree–Fock": 128.6, "MP2": 124.5, "CCSD(T)": 125.7, "ZBL": 147.8, "Kr–C": 140.3, "Molière": 192.8}, {"distance_Å": 1.1, "r²SCAN": 79.92, "LDA": 77.62, "PBE0": 80.4, "ωB97M-V": 81.25, "Hartree–Fock": 84.35, "MP2": 79.95, "CCSD(T)": 81.22, "ZBL": 99.24, "Kr–C": 92.88, "Molière": 126.6}, {"distance_Å": 1.2, "r²SCAN": 51.83, "LDA": 49.76, "PBE0": 52.41, "ωB97M-V": 53.14, "Hartree–Fock": 56.33, "MP2": 51.75, "CCSD(T)": 53.04, "ZBL": 67.87, "Kr–C": 62.32, "Molière": 83.84}, {"distance_Å": 1.3, "r²SCAN": 33.6, "LDA": 31.64, "PBE0": 34.27, "ωB97M-V": 34.96, "Hartree–Fock": 38.26, "MP2": 33.64, "CCSD(T)": 34.88, "ZBL": 47.2, "Kr–C": 42.25, "Molière": 55.91}, {"distance_Å": 1.4, "r²SCAN": 21.66, "LDA": 19.9, "PBE0": 22.39, "ωB97M-V": 22.99, "Hartree–Fock": 26.0, "MP2": 22.01, "CCSD(T)": 22.98, "ZBL": 33.33, "Kr–C": 28.88, "Molière": 37.51}, {"distance_Å": 1.5, "r²SCAN": 13.79, "LDA": 12.28, "PBE0": 14.49, "ωB97M-V": 15.1, "Hartree–Fock": 17.79, "MP2": 13.98, "CCSD(T)": 14.95, "ZBL": 23.87, "Kr–C": 19.88, "Molière": 25.29}, {"distance_Å": 1.6, "r²SCAN": 8.614, "LDA": 7.279, "PBE0": 9.318, "ωB97M-V": 9.88, "Hartree–Fock": 12.31, "MP2": 9.038, "CCSD(T)": 9.692, "ZBL": 17.32, "Kr–C": 13.76, "Molière": 17.13}, {"distance_Å": 1.8, "r²SCAN": 2.929, "LDA": 1.863, "PBE0": 3.594, "ωB97M-V": 4.075, "Hartree–Fock": 6.024, "MP2": 3.287, "CCSD(T)": 3.852, "ZBL": 9.441, "Kr–C": 6.677, "Molière": 7.948}, {"distance_Å": 2.0, "r²SCAN": 0.303, "LDA": -0.554, "PBE0": 0.899, "ωB97M-V": 1.31, "Hartree–Fock": 2.894, "MP2": 0.549, "CCSD(T)": 1.089, "ZBL": 5.352, "Kr–C": 3.286, "Molière": 3.734}, {"distance_Å": 2.2, "r²SCAN": -0.955, "LDA": -1.644, "PBE0": -0.436, "ωB97M-V": -0.091, "Hartree–Fock": 1.212, "MP2": -0.705, "CCSD(T)": -0.286, "ZBL": 3.131, "Kr–C": 1.634, "Molière": 1.772}, {"distance_Å": 2.4, "r²SCAN": -1.521, "LDA": -2.076, "PBE0": -1.073, "ωB97M-V": -0.785, "Hartree–Fock": 0.287, "MP2": -1.184, "CCSD(T)": -0.933, "ZBL": 1.878, "Kr–C": 0.82, "Molière": 0.848}], "closest_approach": {"about": "The turning point of a head-on collision with that energy in the centre-of-mass frame, by interpolating each method's energies.", "values": [{"energy_eV": 1, "distance_Å": {"r²SCAN": 1.93, "LDA": 1.855, "PBE0": 1.989, "ωB97M-V": 2.034, "Hartree–Fock": 2.234, "MP2": 1.954, "CCSD(T)": 2.01, "ZBL": 2.657, "Kr–C": 2.342, "Molière": 2.355}, "formulas'_errors_in_%_of_r²SCAN's_distance": {"ZBL": 37.7, "Kr–C": 21.3, "Molière": 22.0}, "of_the_methods_but_Hartree–Fock": {"spread_in_%_of_r²SCAN's_distance": 9.3, "against_ZBL": "all stop the atoms closer together"}}, {"energy_eV": 3, "distance_Å": {"r²SCAN": 1.796, "LDA": 1.742, "PBE0": 1.833, "ωB97M-V": 1.862, "Hartree–Fock": 1.991, "MP2": 1.815, "CCSD(T)": 1.848, "ZBL": 2.216, "Kr–C": 2.026, "Molière": 2.058}, "formulas'_errors_in_%_of_r²SCAN's_distance": {"ZBL": 23.4, "Kr–C": 12.8, "Molière": 14.6}, "of_the_methods_but_Hartree–Fock": {"spread_in_%_of_r²SCAN's_distance": 6.7, "against_ZBL": "all stop the atoms closer together"}}, {"energy_eV": 10, "distance_Å": {"r²SCAN": 1.569, "LDA": 1.54, "PBE0": 1.584, "ωB97M-V": 1.597, "Hartree–Fock": 1.658, "MP2": 1.577, "CCSD(T)": 1.593, "ZBL": 1.78, "Kr–C": 1.688, "Molière": 1.74}, "formulas'_errors_in_%_of_r²SCAN's_distance": {"ZBL": 13.5, "Kr–C": 7.6, "Molière": 10.9}, "of_the_methods_but_Hartree–Fock": {"spread_in_%_of_r²SCAN's_distance": 3.6, "against_ZBL": "all stop the atoms closer together"}}, {"energy_eV": 30, "distance_Å": {"r²SCAN": 1.326, "LDA": 1.312, "PBE0": 1.331, "ωB97M-V": 1.337, "Hartree–Fock": 1.363, "MP2": 1.327, "CCSD(T)": 1.336, "ZBL": 1.431, "Kr–C": 1.39, "Molière": 1.457}, "formulas'_errors_in_%_of_r²SCAN's_distance": {"ZBL": 7.9, "Kr–C": 4.8, "Molière": 9.8}, "of_the_methods_but_Hartree–Fock": {"spread_in_%_of_r²SCAN's_distance": 1.9, "against_ZBL": "all stop the atoms closer together"}}, {"energy_eV": 100, "distance_Å": {"r²SCAN": 1.049, "LDA": 1.043, "PBE0": 1.05, "ωB97M-V": 1.052, "Hartree–Fock": 1.059, "MP2": 1.049, "CCSD(T)": 1.052, "ZBL": 1.098, "Kr–C": 1.082, "Molière": 1.157}, "formulas'_errors_in_%_of_r²SCAN's_distance": {"ZBL": 4.7, "Kr–C": 3.1, "Molière": 10.3}, "of_the_methods_but_Hartree–Fock": {"spread_in_%_of_r²SCAN's_distance": 0.8, "against_ZBL": "all stop the atoms closer together"}}, {"energy_eV": 300, "distance_Å": {"r²SCAN": 0.815, "LDA": 0.812, "PBE0": 0.815, "ωB97M-V": 0.816, "Hartree–Fock": 0.817, "MP2": 0.815, "CCSD(T)": 0.816, "ZBL": 0.834, "Kr–C": 0.826, "Molière": 0.897}, "formulas'_errors_in_%_of_r²SCAN's_distance": {"ZBL": 2.4, "Kr–C": 1.4, "Molière": 10.1}, "of_the_methods_but_Hartree–Fock": {"spread_in_%_of_r²SCAN's_distance": 0.4, "against_ZBL": "all stop the atoms closer together"}}, {"energy_eV": 1000, "distance_Å": {"r²SCAN": 0.596, "LDA": 0.594, "PBE0": 0.596, "ωB97M-V": 0.596, "Hartree–Fock": 0.597, "MP2": 0.596, "CCSD(T)": 0.596, "ZBL": 0.589, "Kr–C": 0.585, "Molière": 0.634}, "formulas'_errors_in_%_of_r²SCAN's_distance": {"ZBL": -1.2, "Kr–C": -1.8, "Molière": 6.5}, "of_the_methods_but_Hartree–Fock": {"spread_in_%_of_r²SCAN's_distance": 0.3, "against_ZBL": "all stop the atoms farther apart"}}, {"energy_eV": 3000, "distance_Å": {"r²SCAN": 0.4079, "LDA": 0.4072, "PBE0": 0.4078, "ωB97M-V": 0.4079, "Hartree–Fock": 0.4084, "MP2": 0.408, "CCSD(T)": 0.4081, "ZBL": 0.4066, "Kr–C": 0.4049, "Molière": 0.4258}, "formulas'_errors_in_%_of_r²SCAN's_distance": {"ZBL": -0.3, "Kr–C": -0.7, "Molière": 4.4}, "of_the_methods_but_Hartree–Fock": {"spread_in_%_of_r²SCAN's_distance": 0.2, "against_ZBL": "all stop the atoms farther apart"}}]}, "momentum_transfer_cross_section": {"about": "The classical scattering integral of 1 − cos θ over the impact area, at that energy in the centre-of-mass frame, by our own quadrature. A calculated curve counts only where it's positive, so the pair's attraction is left out. The nuclear stopping is the energy that the moving atom loses to one at rest, integrated over the impact area, and so is that area times half its loss in a head-on collision. It's for the elements' mean masses, and leaves out electronic stopping.", "values": [{"energy_eV": 100, "area_Å²": {"r²SCAN": 4.03, "LDA": 3.98, "PBE0": 4.04, "ωB97M-V": 4.05, "Hartree–Fock": 4.13, "MP2": 4.03, "CCSD(T)": 4.06, "ZBL": 4.45, "Kr–C": 4.3, "Molière": 4.85}, "formulas'_errors_in_%_of_r²SCAN's_area": {"ZBL": 10.4, "Kr–C": 6.7, "Molière": 20.3}, "nuclear_stopping": {"Sc on Ag": {"energy_in_the_laboratory_eV": 142, "eV_Å²": {"r²SCAN": 237.0, "ZBL": 262.0}}, "Ag on Sc": {"energy_in_the_laboratory_eV": 340, "eV_Å²": {"r²SCAN": 569.0, "ZBL": 628.0}}}}, {"energy_eV": 300, "area_Å²": {"r²SCAN": 2.48, "LDA": 2.47, "PBE0": 2.48, "ωB97M-V": 2.49, "Hartree–Fock": 2.5, "MP2": 2.49, "CCSD(T)": 2.49, "ZBL": 2.64, "Kr–C": 2.59, "Molière": 3.02}, "formulas'_errors_in_%_of_r²SCAN's_area": {"ZBL": 6.4, "Kr–C": 4.2, "Molière": 21.7}, "nuclear_stopping": {"Sc on Ag": {"energy_in_the_laboratory_eV": 425, "eV_Å²": {"r²SCAN": 439.0, "ZBL": 467.0}}, "Ag on Sc": {"energy_in_the_laboratory_eV": 1020, "eV_Å²": {"r²SCAN": 1050.0, "ZBL": 1120.0}}}}, {"energy_eV": 1000, "area_Å²": {"r²SCAN": 1.37, "LDA": 1.36, "PBE0": 1.37, "ωB97M-V": 1.37, "Hartree–Fock": 1.37, "MP2": 1.37, "CCSD(T)": 1.37, "ZBL": 1.37, "Kr–C": 1.35, "Molière": 1.6}, "formulas'_errors_in_%_of_r²SCAN's_area": {"ZBL": 0.1, "Kr–C": -1.3, "Molière": 17.0}, "nuclear_stopping": {"Sc on Ag": {"energy_in_the_laboratory_eV": 1417, "eV_Å²": {"r²SCAN": 806.0, "ZBL": 807.0}}, "Ag on Sc": {"energy_in_the_laboratory_eV": 3399, "eV_Å²": {"r²SCAN": 1930.0, "ZBL": 1940.0}}}}, {"energy_eV": 3000, "area_Å²": {"r²SCAN": 0.697, "LDA": 0.694, "PBE0": 0.696, "ωB97M-V": 0.697, "Hartree–Fock": 0.698, "MP2": 0.698, "CCSD(T)": 0.698, "ZBL": 0.685, "Kr–C": 0.679, "Molière": 0.778}, "formulas'_errors_in_%_of_r²SCAN's_area": {"ZBL": -1.7, "Kr–C": -2.6, "Molière": 11.7}, "nuclear_stopping": {"Sc on Ag": {"energy_in_the_laboratory_eV": 4250, "eV_Å²": {"r²SCAN": 1230.0, "ZBL": 1210.0}}, "Ag on Sc": {"energy_in_the_laboratory_eV": 10198, "eV_Å²": {"r²SCAN": 2950.0, "ZBL": 2900.0}}}}]}, "electronic_states": {"about": "In r²SCAN. The screening is the energy as a share of the bare nuclei's repulsion. The spin is the excess of electrons with one spin over those with the other, or 2S. Where S² is well over S(S + 1), the determinant mixes several spin states, and its spin needn't be the true ground state's. Other methods' spins are given where their lowest configuration's differs. A dipole is positive if the second atom's end is. The next configuration's energy is over the lowest's, and is given only where one that was run lies within 1 eV. It has to differ in its numbers of σ, π, δ or φ electrons, or of doubly filled orbitals.", "values": [{"distance_Å": 0.25, "screening": 0.179, "electrons": "28 σ, 28 π, 12 δ", "spin": 0, "S²": 0.0, "highest_filled_level_eV": -4.06, "dipole_D": 0.85, "starts_tried": 4}, {"distance_Å": 0.3, "screening": 0.142, "electrons": "28 σ, 28 π, 12 δ", "spin": 0, "S²": 0.0, "highest_filled_level_eV": -6.93, "dipole_D": -1.19, "starts_tried": 5}, {"distance_Å": 0.35, "screening": 0.111, "electrons": "28 σ, 28 π, 12 δ", "spin": 0, "S²": 0.0, "highest_filled_level_eV": -6.26, "dipole_D": -2.41, "starts_tried": 7}, {"distance_Å": 0.4, "screening": 0.089, "electrons": "28 σ, 28 π, 12 δ", "spin": 0, "S²": 0.0, "highest_filled_level_eV": -4.24, "dipole_D": -4.15, "starts_tried": 15}, {"distance_Å": 0.45, "screening": 0.0724, "electrons": "28 σ, 28 π, 12 δ", "spin": 0, "S²": 0.0, "highest_filled_level_eV": -1.79, "dipole_D": -4.96, "spin_in_other_methods": {"Hartree–Fock": 2}, "next_configuration_eV": 0.43, "starts_tried": 22}, {"distance_Å": 0.5, "screening": 0.0596, "electrons": "28 σ, 29 π, 11 δ", "spin": 2, "S²": 2.01, "highest_filled_level_eV": -2.56, "dipole_D": -3.35, "spin_in_other_methods": {"Hartree–Fock": 4}, "next_configuration_eV": 0.33, "starts_tried": 23}, {"distance_Å": 0.6, "screening": 0.0412, "electrons": "30 σ, 29 π, 9 δ", "spin": 2, "S²": 2.27, "highest_filled_level_eV": -3.32, "dipole_D": -4.1, "spin_in_other_methods": {"Hartree–Fock": 4}, "next_configuration_eV": 0.38, "starts_tried": 26}, {"distance_Å": 0.7, "screening": 0.0273, "electrons": "30 σ, 30 π, 8 δ", "spin": 2, "S²": 2.02, "highest_filled_level_eV": -3.68, "dipole_D": -3.07, "next_configuration_eV": 0.86, "starts_tried": 16}, {"distance_Å": 0.8, "screening": 0.0182, "electrons": "30 σ, 30 π, 8 δ", "spin": 2, "S²": 2.02, "highest_filled_level_eV": -3.76, "dipole_D": -3.13, "starts_tried": 14}, {"distance_Å": 0.9, "screening": 0.0125, "electrons": "30 σ, 30 π, 8 δ", "spin": 2, "S²": 2.03, "highest_filled_level_eV": -3.89, "dipole_D": -3.76, "starts_tried": 15}, {"distance_Å": 1.0, "screening": 0.00874, "electrons": "30 σ, 30 π, 8 δ", "spin": 2, "S²": 2.03, "highest_filled_level_eV": -3.95, "dipole_D": -4.47, "starts_tried": 18}, {"distance_Å": 1.1, "screening": 0.00619, "electrons": "30 σ, 30 π, 8 δ", "spin": 2, "S²": 2.03, "highest_filled_level_eV": -3.92, "dipole_D": -5.0, "next_configuration_eV": 0.61, "starts_tried": 18}, {"distance_Å": 1.2, "screening": 0.00438, "electrons": "30 σ, 30 π, 8 δ", "spin": 2, "S²": 2.02, "highest_filled_level_eV": -3.83, "dipole_D": -5.3, "next_configuration_eV": 0.2, "starts_tried": 19}, {"distance_Å": 1.3, "screening": 0.00307, "electrons": "30 σ, 29 π, 9 δ", "spin": 2, "S²": 2.02, "highest_filled_level_eV": -3.35, "dipole_D": -3.77, "next_configuration_eV": 0.15, "starts_tried": 24}, {"distance_Å": 1.4, "screening": 0.00213, "electrons": "30 σ, 29 π, 9 δ", "spin": 2, "S²": 2.02, "highest_filled_level_eV": -3.19, "dipole_D": -4.04, "next_configuration_eV": 0.06, "starts_tried": 20}, {"distance_Å": 1.5, "screening": 0.00146, "electrons": "31 σ, 28 π, 9 δ", "spin": 2, "S²": 2.01, "highest_filled_level_eV": -3.25, "dipole_D": -0.64, "next_configuration_eV": 0.14, "starts_tried": 20}, {"distance_Å": 1.6, "screening": 0.00097, "electrons": "31 σ, 28 π, 9 δ", "spin": 2, "S²": 2.01, "highest_filled_level_eV": -3.27, "dipole_D": -0.87, "next_configuration_eV": 0.25, "starts_tried": 19}, {"distance_Å": 1.8, "screening": 0.000371, "electrons": "31 σ, 28 π, 9 δ", "spin": 2, "S²": 2.01, "highest_filled_level_eV": -3.28, "dipole_D": -1.18, "spin_in_other_methods": {"MP2": 0}, "next_configuration_eV": 0.27, "starts_tried": 20}, {"distance_Å": 2.0, "screening": 4.26e-05, "electrons": "31 σ, 28 π, 9 δ", "spin": 2, "S²": 2.01, "highest_filled_level_eV": -3.28, "dipole_D": -1.44, "spin_in_other_methods": {"MP2": 0}, "next_configuration_eV": 0.2, "starts_tried": 19}, {"distance_Å": 2.2, "screening": -0.000148, "electrons": "31 σ, 28 π, 9 δ", "spin": 2, "S²": 2.01, "highest_filled_level_eV": -3.32, "dipole_D": -1.71, "spin_in_other_methods": {"MP2": 0, "CCSD(T)": 0}, "next_configuration_eV": 0.18, "starts_tried": 19}, {"distance_Å": 2.4, "screening": -0.000257, "electrons": "31 σ, 28 π, 9 δ", "spin": 2, "S²": 2.01, "highest_filled_level_eV": -3.39, "dipole_D": -2.02, "spin_in_other_methods": {"MP2": 0}, "next_configuration_eV": 0.19, "starts_tried": 19}]}, "convergence_with_the_basis": [{"distance_Å": 0.4, "r²SCAN_eV": {"double_zeta": 3198.7, "triple_zeta": 3163.5, "quadruple_zeta": 3159.3}, "triple_over_quadruple_in_%": 0.1}, {"distance_Å": 0.8, "r²SCAN_eV": {"double_zeta": 332.0, "triple_zeta": 323.6, "quadruple_zeta": 322.7}, "triple_over_quadruple_in_%": 0.3}, {"distance_Å": 1.3, "r²SCAN_eV": {"double_zeta": 35.1, "triple_zeta": 33.6, "quadruple_zeta": 33.43}, "triple_over_quadruple_in_%": 0.5}, {"distance_Å": 1.8, "r²SCAN_eV": {"double_zeta": 3.079, "triple_zeta": 2.929, "quadruple_zeta": 2.904}, "triple_over_quadruple_in_%": 0.9}], "against_VASP": {"about": "How close VASP's PAW files can come. These are other runs than those above: r²SCAN without spin and with Fermi smearing of 0.3 eV, for the pair and its atoms, so that both codes treat spin and occupations alike. The values are free energies. VASP had its PBE-made files, a cubic box of 11 Å and the stated cutoff. Its error is against PySCF with all electrons, and includes those of its frozen cores, its overlapping spheres, its cutoff and its box, and that of PySCF's basis. The box's reached 3.5% in tests with Cs, at 3 eV. VASP's error is given as a percentage only where the all-electron repulsion is over 3 eV. A null is a run that didn't converge or finish, as VASP's may not where its spheres overlap far.", "values": [{"distance_Å": 0.9, "all_electrons_eV": 197.3, "VASP_eV": {"Sc and Ag at 400 eV": 28.69, "Sc_sv and Ag_pv at 400 eV": 301.9, "Sc_sv_GW and Ag_sv_GW at 900 eV": 244.8}, "error_in_%": {"Sc and Ag at 400 eV": -85.5, "Sc_sv and Ag_pv at 400 eV": 53.0, "Sc_sv_GW and Ag_sv_GW at 900 eV": 24.0}}, {"distance_Å": 1.0, "all_electrons_eV": 124.4, "VASP_eV": {"Sc and Ag at 400 eV": 18.12, "Sc_sv and Ag_pv at 400 eV": 186.7, "Sc_sv_GW and Ag_sv_GW at 900 eV": 147.0}, "error_in_%": {"Sc and Ag at 400 eV": -85.4, "Sc_sv and Ag_pv at 400 eV": 50.0, "Sc_sv_GW and Ag_sv_GW at 900 eV": 18.1}}, {"distance_Å": 1.1, "all_electrons_eV": 79.9, "VASP_eV": {"Sc and Ag at 400 eV": 11.47, "Sc_sv and Ag_pv at 400 eV": 112.3, "Sc_sv_GW and Ag_sv_GW at 900 eV": 88.66}, "error_in_%": {"Sc and Ag at 400 eV": -85.6, "Sc_sv and Ag_pv at 400 eV": 40.6, "Sc_sv_GW and Ag_sv_GW at 900 eV": 11.0}}, {"distance_Å": 1.2, "all_electrons_eV": 51.58, "VASP_eV": {"Sc and Ag at 400 eV": 7.698, "Sc_sv and Ag_pv at 400 eV": 67.48, "Sc_sv_GW and Ag_sv_GW at 900 eV": 54.71}, "error_in_%": {"Sc and Ag at 400 eV": -85.1, "Sc_sv and Ag_pv at 400 eV": 30.8, "Sc_sv_GW and Ag_sv_GW at 900 eV": 6.1}}, {"distance_Å": 1.3, "all_electrons_eV": 33.22, "VASP_eV": {"Sc and Ag at 400 eV": 5.8, "Sc_sv and Ag_pv at 400 eV": 41.0, "Sc_sv_GW and Ag_sv_GW at 900 eV": 34.34}, "error_in_%": {"Sc and Ag at 400 eV": -82.5, "Sc_sv and Ag_pv at 400 eV": 23.4, "Sc_sv_GW and Ag_sv_GW at 900 eV": 3.4}}, {"distance_Å": 1.4, "all_electrons_eV": 21.28, "VASP_eV": {"Sc and Ag at 400 eV": 4.979, "Sc_sv and Ag_pv at 400 eV": 25.21, "Sc_sv_GW and Ag_sv_GW at 900 eV": 21.61}, "error_in_%": {"Sc and Ag at 400 eV": -76.6, "Sc_sv and Ag_pv at 400 eV": 18.5, "Sc_sv_GW and Ag_sv_GW at 900 eV": 1.5}}, {"distance_Å": 1.5, "all_electrons_eV": 13.51, "VASP_eV": {"Sc and Ag at 400 eV": 4.47, "Sc_sv and Ag_pv at 400 eV": 15.61, "Sc_sv_GW and Ag_sv_GW at 900 eV": 13.55}, "error_in_%": {"Sc and Ag at 400 eV": -66.9, "Sc_sv and Ag_pv at 400 eV": 15.6, "Sc_sv_GW and Ag_sv_GW at 900 eV": 0.3}}, {"distance_Å": 1.6, "all_electrons_eV": 8.419, "VASP_eV": {"Sc and Ag at 400 eV": 3.781, "Sc_sv and Ag_pv at 400 eV": 9.618, "Sc_sv_GW and Ag_sv_GW at 900 eV": 8.396}, "error_in_%": {"Sc and Ag at 400 eV": -55.1, "Sc_sv and Ag_pv at 400 eV": 14.2, "Sc_sv_GW and Ag_sv_GW at 900 eV": -0.3}}, {"distance_Å": 1.8, "all_electrons_eV": 2.802, "VASP_eV": {"Sc and Ag at 400 eV": 1.613, "Sc_sv and Ag_pv at 400 eV": 3.212, "Sc_sv_GW and Ag_sv_GW at 900 eV": 2.789}}, {"distance_Å": 2.0, "all_electrons_eV": 0.228, "VASP_eV": {"Sc and Ag at 400 eV": -0.172, "Sc_sv and Ag_pv at 400 eV": 0.365, "Sc_sv_GW and Ag_sv_GW at 900 eV": 0.227}}, {"distance_Å": 2.2, "all_electrons_eV": -0.971, "VASP_eV": {"Sc and Ag at 400 eV": -1.139, "Sc_sv and Ag_pv at 400 eV": -0.921, "Sc_sv_GW and Ag_sv_GW at 900 eV": -0.965}}]}, "run_times": ["a free atom's levels in PySCF, in r²SCAN and then Hartree–Fock, to choose its frozen core, 2 runs (1 atoms): 4 to 15 s each on 16 vCPUs (AMD EPYC).", "all-electron runs of a free atom in PySCF: a search of its configurations in r²SCAN, and then LDA, PBE0, ωB97M-V, Hartree–Fock, MP2 and CCSD(T), 2 runs (1 atoms): 42 to 135 s each on 16 vCPUs (AMD EPYC).", "all-electron runs of the pair at each distance in PySCF: a search of its configurations in r²SCAN, and then LDA, PBE0, ωB97M-V, Hartree–Fock, MP2 and CCSD(T) (2 atoms): 4,636 s on 32 vCPUs (AMD EPYC).", "a search of the pair's configurations, in all-electron Hartree–Fock in PySCF (2 atoms): 2,376 s on 16 vCPUs (AMD EPYC).", "all-electron runs of a free atom in PySCF, from each high-spin filling of its s and d orbitals: r²SCAN, LDA, PBE0, ωB97M-V, Hartree–Fock, MP2 and CCSD(T), 2 runs (1 atoms): 34 to 57 s each on 16 vCPUs (AMD EPYC).", "all-electron r²SCAN single points without spin in PySCF, of the pair and its atoms (2 atoms): 150 s on 16 vCPUs (AMD EPYC)."]}